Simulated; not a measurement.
{"formula": "Rb2AuIBr6", "space_group": "P2_1/c", "property": "electric field gradients and quadrupole couplings", "method": {"name": "r²SCAN+rVV10", "program": "dft", "known_error": "These runs use's own PAW data, which differ from the ground state's."}, "notes": ["The gradients are for atoms at rest. Vzz is the tensor's principal value of largest size. A coupling is the size of eQVzz/h, for the isotope's tabulated quadrupole moment Q (Stone, IAEA, INDC(NDS)-0833, 2021). A site's number counts its element's sites in the structure's order.", "Spin–orbit coupling is left out, which can move the gradients at and beside Au and I. In our tests it moved some heavy elements' by next to nothing, and Bi's in Bi₂Se₃ by over half.", "The remaining notes are on the crystal's structure and ground state.", "In our tests on compounds of Rh, Ir, Pd, Pt or Au with oxygen or a halogen, the gap in r²SCAN+rVV10 was typically 30 to 50% narrower than HSE06's, which may itself be too wide.", "With spin–orbit coupling a gap in r²SCAN+rVV10 is usually too narrow, so it needn't be nearer the real one than the gap without."], "caution": "Some of these results are doubtful; see the notes after them.", "structure": {"cell": {"a": 9.989, "b": 6.434, "c": 12.575, "beta": 118.83}, "sites": [["Rb", "4e", 0.2546, 0.0469, 0.7802], ["Au", "2a", 0, 0, 0], ["I", "2d", 0.5, 0, 0.5], ["Br", "4e", 0.0947, 0.5509, 0.7175], ["Br", "4e", 0.1485, 0.699, 0.9979], ["Br", "4e", 0.3883, 0.2018, 0.0908]], "relaxed_in": "r²SCAN+rVV10", "starting_structure": "a calculated one from the Alexandria database"}, "values": {"sites": {"Rb": {"Vzz_1e21_V_per_m2": 1.03, "asymmetry": 0.84, "isotope": "87Rb", "quadrupole_coupling_size_MHz": 3.33, "highest_NQR_line_MHz": 1.85}, "Au": {"Vzz_1e21_V_per_m2": 5.14, "asymmetry": 0.07, "Vzz_axis": "at 85° to its shortest bond (to Br)", "isotope": "197Au", "quadrupole_coupling_size_MHz": 68.0, "highest_NQR_line_MHz": 34.0}, "I": {"Vzz_1e21_V_per_m2": 164, "asymmetry": 0.02, "isotope": "127I", "quadrupole_coupling_size_MHz": 2730, "highest_NQR_line_MHz": 819}, "Br1": {"Vzz_1e21_V_per_m2": 56.8, "asymmetry": 0.1, "isotope": "79Br", "quadrupole_coupling_size_MHz": 424, "highest_NQR_line_MHz": 212}, "Br2": {"Vzz_1e21_V_per_m2": 58.1, "asymmetry": 0.02, "isotope": "79Br", "quadrupole_coupling_size_MHz": 434, "highest_NQR_line_MHz": 217}, "Br3": {"Vzz_1e21_V_per_m2": 44.8, "asymmetry": 0.03, "isotope": "79Br", "quadrupole_coupling_size_MHz": 335, "highest_NQR_line_MHz": 167}}}, "ground_state": {"method": "r²SCAN+rVV10", "program": "dft", "energy_above_hull_meV_per_atom": 9, "magnetic_order": "none"}, "notes_on_the_results": {"notes": ["Among the atoms of Au, Vzz lies along 2 different directions.", "By Löwdin's projections in the DFT code, Au's d orbitals hold 9.37 electrons, and dxy + dx²−y² − (dxz + dyz)/2 − dz² is −0.49, with z along the axis of Vzz. These counts move charge from anions to cations, so they compare only between sites with like neighbours, and to about 0.03 electron. A positive imbalance makes Vzz more positive, but uneven p orbitals, which aren't counted, often outweigh it.", "The gradient at Au is less sure than the known error says. Those of linear gold(I) were 11 to 38% too small, and those of square-planar gold(III) up to 1.9 mm/s off, most of all where the measured one is near zero.", "Where the asymmetry is near 1, Vzz's sign and axis say little."]}, "run_times": {"this_property": ["r²SCAN+rVV10 single point with electric field gradients (20 atoms, 60 k-points): 26 s on 4 vCPUs (Intel Xeon).", "r²SCAN+rVV10 single point (20 atoms, 60 k-points): 29 s on 16 vCPUs (Intel Xeon).", "Together these used 9.5 vCPU-minutes."]}}